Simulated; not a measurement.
{"material": "amorphous Hf₃₁Si₂₅Al₂₂Y₂₂ oxide", "nominal_atomic_percent": {"Al": 7.91, "Hf": 11.15, "O": 64.03, "Si": 8.99, "Y": 7.91}, "how_its_cells_were_made": "The learned potential PET-MAD-S 1.6 cooled 6 melts of about 100 atoms (starting temperature 4300 to 4500 K) at 94 to 99 K/ps, with its pressure corrected to DFT's, to 45% of their starting temperature, and then to 300 K in a few ps. VASP, in r²SCAN+rVV10 without spin, then relaxed each glass's atoms and volume at 0 K. Springs kept the hot anions from pairing. So fast a quench leaves more disorder than a real glass has, and the composition may really crystallise or unmix.", "cells": 6, "density": {"method": "The volume that VASP's r²SCAN+rVV10 gave after the learned potential's quench.", "known_error": "It was 4% from the measured density (root mean square) in 45 oxide glasses and dense films.", "g_per_cm3": 5.6}, "thermal_conductivity": {"method": "Calculated by the harmonic theory of Allen and Feldman, in r²SCAN+rVV10 without spin, by our plane-wave PAW DFT code. That relaxed each cell's atoms again at its volume, to 0.003 eV/Å, and found its force constants by perturbation theory, at 500 eV and Γ. They were interpolated to 4×4×4 wavevectors, with the long-ranged forces of the Born charges. A mode's diffusivity sums its couplings to the others by the heat flux, and we gave that sum's delta function a Gaussian's standard deviation of 1.2 to 1.3 meV, which is four spacings of the lower half of the modes. The modes have Bose–Einstein statistics, and the structure is frozen at every temperature. Anharmonicity, the long free paths of sound waves, any electrons' heat and a film's interfaces are left out.", "known_error": "It usually reads low, and it failed its check on films. For about 55 bulk oxide glasses at room temperature, it gave a median 0.8 of the measured value, and 0.65 to 1.1 for eight in ten. About a quarter of those were measured as diffusivities, which we multiplied by our own heat capacities. For 19 oxide and nitride films the median was 0.8 too, but that range was 0.5 to 1.6, and it predicted the changes between one laboratory's films no better than assuming none. In–Zn and In–Ga–Zn oxides read 0.45 to 0.75, and no oxide of Hf or Zr could be checked. Other temperatures are nearly unchecked, and the cold values can be much lower still, as Si₃N₄'s was at 100 K.", "numerical_tests": "In tests on three to fourteen oxide cells each, other k-points, a higher cutoff or HSE06 moved the value at 300 K by under 2%. Twice the atoms moved Al₂O₃'s by 2%, and SiO₂'s by −1 ± 8%. VASP's force constants, with our own sum, agreed within 3% in two cells.", "at_300_k_w_per_m_k": 0.783, "its_standard_error_over_the_cells": 0.02, "by_cell_at_300_k_w_per_m_k": {"1": 0.838, "2": 0.737, "3": 0.735, "4": 0.837, "5": 0.779, "6": 0.772}, "thermal_diffusivity_at_300_k_mm2_per_s": 0.336, "by_temperature_w_per_m_k": {"100 K": 0.381, "150 K": 0.531, "200 K": 0.643, "250 K": 0.724, "300 K": 0.783, "400 K": 0.859, "500 K": 0.903, "600 K": 0.93}}, "minimum_thermal_conductivity": {"method": "Cahill and Pohl's formula, for comparison, with the speeds of sound from Voigt's averages of VASP's r²SCAN+rVV10 elastic constants. For those a learned potential proposed how the ions follow a strain.", "known_error": "For about 75 oxides and nitrides, the value at 300 K was a median 1.0 times the measured one, and 0.7 to 1.6 for eight in ten. Such cells' Young's moduli average about a fifth under the measured ones, so the speeds are probably a tenth low.", "longitudinal_and_transverse_speeds_km_per_s": [5.05, 2.71], "at_300_k_w_per_m_k": 0.97, "at_high_temperature_w_per_m_k": 1.1}, "thermodynamics": {"method": "Our harmonic sums over the same r²SCAN+rVV10 modes of our DFT code, at constant volume.", "known_error": "They weren't checked against measurements. They leave out anharmonicity, expansion, the glass transition and the configurational entropy.", "heat_capacity_j_per_g_k": {"100 K": 0.161, "150 K": 0.248, "200 K": 0.318, "250 K": 0.373, "300 K": 0.416, "400 K": 0.474, "500 K": 0.51, "600 K": 0.533}, "vibrational_entropy_at_300_k_j_per_k_and_mole_of_atoms": 17.5, "zero_point_energy_mev_per_atom": 80.5}, "vibrations": {"method": "Our sums over the same harmonic r²SCAN+rVV10 modes and Allen–Feldman diffusivities of our DFT code, with the cells pooled. A participation ratio is 1 where all atoms share a mode's energy equally.", "known_error": "They weren't checked against measurements. In four cells of various glasses, VASP's wavenumbers agreed within about 5 cm⁻¹ (root mean square). So small a cell describes the lowest band poorly, and overstates a localised mode's participation ratio.", "columns": ["per cent of the modes", "their mean diffusivity in mm²/s", "per cent of the conductivity at 300 K", "their mean participation ratio at Γ", "per cent of the infrared intensity at Γ, by the Born charges of every cell"], "by_wavenumber_per_cm": {"0 to 100": [7.2, 0.626, 19.1, 0.21, 0.8], "100 to 200": [16.3, 0.39, 25.9, 0.3, 4.4], "200 to 300": [14.9, 0.315, 17.9, 0.41, 10.2], "300 to 400": [13.6, 0.28, 12.9, 0.39, 12.5], "400 to 500": [12.3, 0.29, 10.5, 0.35, 17.5], "500 to 600": [10.6, 0.275, 7.3, 0.32, 12.3], "600 to 700": [7.4, 0.24, 3.6, 0.24, 9.2], "700 to 800": [5.0, 0.161, 1.3, 0.16, 6.1], "800 to 900": [4.1, 0.101, 0.5, 0.09, 8.0], "900 to 1000": [5.2, 0.136, 0.7, 0.1, 10.4], "1000 to 1100": [2.6, 0.139, 0.3, 0.07, 6.5], "1100 to 1200": [0.7, 0.087, 0.0, 0.03, 2.0]}}, "dielectric_response": {"method": "Perturbation theory in r²SCAN+rVV10 by our DFT code, on a shifted 2×2×2 mesh, with the ions' part from the harmonic modes at Γ. One soft mode can dominate that part in a cell, so these are medians over every cell.", "known_error": "These weren't themselves checked against measurements. In 356 oxide cells both constants were a median 2% above those of a method in VASP, whose static constant erred by about 25% against measured oxides. That one was 1.6 to 1.8 times too high for five of nine films with much La or Zr, and only 0.4 to 0.6 of the four highest measured constants, those of Nb₂O₅, SrTa₂O₆, LaLuO₃ and a bismuth borate.", "electronic_dielectric_constant": 3.43, "static_dielectric_constant": 12.9, "mean_born_charges_e": {"Al": 2.89, "Hf": 4.65, "O": -2.11, "Si": 3.33, "Y": 3.78}}, "run_times": ["r²SCAN+rVV10 relaxation, perturbation theory with a field and Allen–Feldman sums in our DFT code, 6 runs (100 to 103 atoms): 537 to 690 s each on 16 vCPUs (AMD EPYC)."]}